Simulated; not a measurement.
{"formula": "SrBe2N2", "space_group": "I4/mcm", "property": "point defect", "of": {"defect": "interstitial H"}, "method": {"name": "r²SCAN supercell at one k-point, searched from several starting structures in PBEsol, corrected for its size, and set against HSE06's band edges", "program": "VASP 6.6.1, with our DFT code for the band edges and the permittivity, and pydefect 0.10.1 for the correction", "known_error": "Hydrogen's levels were 0.07 eV from measured ones on average in eight semiconductors, though in wide gaps it came out deep where a shallow state is also seen; formation energies were 0.5 eV off for Schottky and Frenkel pairs, nearly all in halides, and a like calculation of neutral oxygen vacancies was 0.8 eV off."}, "notes": ["Charges from +1 to −1 were calculated, in a supercell of 80 atoms whose images lie 10.9 Å apart. There, at one mean-value k-point, away from Γ, VASP relaxed nine defect structures with PBEsol, and then, with r²SCAN, the best at each charge that the defect held. A relaxation stops, often at its first step in the second functional, once it is predicted to gain under 4 meV more in the first or 8 meV in the second, and that gain is counted. One that runs out of steps may have up to 50 meV left. The size correction (after Kumagai and Oba) uses a static permittivity of 10.3 to 15.2 by axis.", "Only its likeliest places were calculated, so a lower one may have been missed. Only the nearest neighbours are listed, so longer bonds may be left out. HSE06 often makes so wide a gap too narrow, by a few tenths of an eV or, in the widest, by over 2 eV, so levels may lie further from one edge or both than is given, and one just inside the true gap may be missed. The edges' error also passes into the formation energies of charged states, and of those with a shallow or localised carrier.", "The remaining notes are on the crystal's structure and ground state.", "The gap in r²SCAN is typically 20 to 30% too narrow, by our tests."], "caution": "Some of these results are doubtful; see the notes after them.", "values": {"host_band_gap_eV": 3.06, "stable_charges": [1, -1], "transition_levels": [{"charges": "+1/-1", "above_valence_band_eV": 2.21, "below_conduction_band_eV": 0.85}], "formation_energy_with_fermi_level_at_valence_band_top_eV": {"+1": -0.56, "-1": 3.87}, "formation_energy_with_fermi_level_in_mid_gap_eV": 0.97, "growth_for_these_energies": {"favours_the_defect": "most", "chemical_potentials_from_elements_at_0_K_eV": {"H": -0.71}, "in_equilibrium_with": ["H₂ gas at 1000 K and 1 bar"]}}, "structure": {"cell": {"a": 5.598, "c": 7.564}, "sites": [["Sr", "4a", 0, 0, 0.25], ["Be", "8h", 0.127, 0.627, 0], ["N", "8h", 0.3321, 0.8321, 0]], "relaxed_in": "r²SCAN", "starting_structure": "a measured one from the Crystallography Open Database"}, "ground_state": {"method": "r²SCAN", "program": "our DFT code", "energy_above_hull_meV_per_atom": 0, "magnetic_order": "none"}, "notes_on_the_results": {"notes": ["Aligned by the mean electrostatic potential, HSE06's valence-band top lies 0.67 eV below r²SCAN's, and its conduction-band bottom 0.07 eV above r²SCAN's, whose gap is 2.33 eV with the supercell's settings. Unless it is said below, a deep level stays put while those edges move, so its depth changes by that edge's shift.", "The level (+1/−1) takes more than one electron at once (negative U), and there the charge 0 lies 0.63 eV higher with its electron self-trapped (and its self-interaction taken out).", "At a charge of +1, it has 1 N at 1.03 Å. At a charge of −1, it has 1 Be at 1.56 Å and 2 Sr at 2.33 Å.", "These further numbers aren't settled. The distortion that traps the electron costs 0.98 eV, so that its light would peak at 1.86 eV.", "With the Fermi level at the valence-band top, the formation energy is 2.29 eV at a charge of 0. By these runs that charge is never stable.", "H₂ is taken as no richer than at 1000 K and 1 bar, and all else is at 0 K. With the Fermi level less than 0.56 eV above the valence-band top its energy is below zero, so it would form until it had pushed the Fermi level back."]}, "run_times": {"this_property": ["Our DFT code, r²SCAN single point (10 atoms, 75 k-points): 5 s on 4 vCPUs (Intel Xeon 6975P-C).", "Our DFT code, HSE06 single point with band energies (10 atoms, 75 k-points, bands at 6 k-points): 44 s on 16 vCPUs (AMD EPYC).", "Our DFT code, r²SCAN single point with band energies (10 atoms, 6×6×6 k-mesh, bands at 4 k-points): 7 s on 4 vCPUs (Intel Xeon 6975P-C).", "Our DFT code, r²SCAN DFPT Γ-point phonons, permittivity and Born charges with their ground state (10 atoms, 5×5×5 k-mesh, further k-points of its own for the field's response): 14 s on 16 vCPUs (AMD EPYC).", "pydefect, finite-size charge corrections, 12 runs: 2 to 3 s each on 4 vCPUs (AMD EPYC), summing to 28 s.", "Its runs, timed or not, include those on the perfect crystal, and any on an element, but not those behind its hull of competing phases."]}}